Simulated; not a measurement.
{"formula": "NdAuIn", "space_group": "P-62m", "property": "electron–phonon coupling and superconductivity", "method": {"name": "Harmonic phonons and their coupling to the electrons by linear response in r²SCAN, without spin–orbit coupling, and then the isotropic Eliashberg equations, with an assumed μ* of 0.13, the conventional value (arXiv:cond-mat/9604124), which we take at the phonons' root mean square energy", "program": "our DFT code", "known_error": "In our tests on 39 superconductors it gave 0.3 to 5.5 times the measured transition temperature, and typically 1.3 times, on 20 its λ was typically 1.5 times the value inferred from experiment, and a few metals that hardly superconduct, or don't, got transitions of up to 12 K, but no crystal in those tests has 4f moments."}, "notes": ["The mesh of phonons stands for a supercell 12 Å wide. The electrons' smearing of 0.4 eV, with which the phonons were calculated, can hide a weak charge-density wave. For the sums over the Fermi surface, the phonons and their coupling were interpolated onto a much denser mesh.", "With an eighth of the points on the mesh for the Fermi surface, λ comes out within 1%. The full mesh's density of states is within 3% of the converged one. The phonons' own mesh wasn't refined. At q = (0, 0, 0.5) and q = (0.5, 0, 0.5) in the reciprocal axes of the cell that is given, where a distortion would double the primitive cell, the phonons are merely interpolated, so an instability there could be missed.", "The 4f moments of Nd, which would break the pairs and could remove any transition, are left out. Spin–orbit coupling is left out, which may matter with Au.", "A transition temperature of zero means that none was found down to 0.1 K.", "The remaining notes are on the crystal's structure and ground state.", "Nd is calculated as trivalent, with its 4f electrons held in the core, so their moment and levels are left out. Its PAW file is pslibrary's, regenerated with an added f projector that was set by agreement with VASP.", "The ground state's values with spin–orbit coupling are our DFT code's without it, plus the changes that VASP finds in r²SCAN, since our DFT code can't add it with our PAW files that hold 4f electrons in the core."], "caution": "The crystal's structure or ground state is in some doubt; see the notes after the results.", "values": {"electron_phonon_coupling_lambda": 0.33, "lambda_by_the_element_that_moves": {"Nd": 0.1, "Au": 0.14, "In": 0.08}, "three_lowest_branches_share_of_lambda_percent": 33, "most_strongly_coupled_share_of_the_zone_that_gives_half_of_lambda_percent": 41, "superconducting_temperature_without_4f_moments_K": 0.0, "superconducting_temperature_at_other_mu_star_without_4f_moments_K": {"0.10": 0, "0.16": 0}, "superconducting_temperature_anisotropic_without_4f_moments_K": 0.0, "sommerfeld_coefficient_with_phonon_enhancement_mJ_per_K2_per_mol_of_formula_units": 4.1, "states_of_both_spins_at_fermi_level_per_eV_per_atom": 0.44, "plasma_energy_eV": 3.2, "root_mean_square_fermi_speed_1e6_m_per_s": 0.46, "coupling_weighted_logarithmic_mean_phonon_energy_meV": 8.3, "coupling_weighted_root_mean_square_phonon_energy_meV": 10, "lambda_times_mean_square_phonon_energy_meV2": 33, "phonon_energy_below_which_half_of_lambda_lies_meV": 8.9, "highest_phonon_energy_meV": 20}, "structure": {"cell": {"a": 7.803, "c": 4.15}, "sites": [["Nd", "3f", 0.4094, 0, 0], ["Au", "1a", 0, 0, 0], ["Au", "2d", "1/3", "2/3", 0.5], ["In", "3g", 0.7478, 0, 0.5]], "relaxed_in": "r²SCAN", "starting_structure": "a measured one from the Crystallography Open Database"}, "ground_state": {"method": "r²SCAN", "program": "our DFT code", "energy_above_hull_meV_per_atom": 0, "magnetic_order_without_4f_moments": "none"}, "notes_on_the_results": {"notes": ["The remaining notes are on the crystal's structure and ground state.", "Learned potentials relaxed some other structures of this formula and put them higher, and DFT didn't calculate them, so one may still be lower."]}, "run_times": {"this_property": ["Our DFT code, r²SCAN single point, 2 runs (9 atoms): 23 s (54 k-points) and 50 s (588 k-points) on 4 vCPUs (Intel Xeon).", "Our DFT code, r²SCAN relaxation (9 atoms, 225 k-points, 2 steps): 40 s on 4 vCPUs (Intel Xeon).", "Our DFT code, r²SCAN DFPT electron–phonon coupling with its ground state, Boltzmann resistivity and Eliashberg equations (9 atoms, 324 k-points, 12-point q-mesh, 6,144-point fine k- and q-mesh): 17 min on 60 vCPUs (Intel Xeon).", "Together these used 18 vCPU-hours."]}}